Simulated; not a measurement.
{"formula": "CaTiSiO5", "space_group": "C2/c", "property": "Seebeck coefficient against doping and temperature", "of": {"carriers": "holes"}, "method": {"name": "Boltzmann equation at a constant relaxation time, on HSE06's bands with spin–orbit coupling, as our own script fitted them to its levels and r²SCAN's", "program": "The DFT code and BoltzTraP2 26.3.1", "known_error": "In our only tests with gaps over 1 eV in r²SCAN, on three oxides and TiCoSb, whose gaps reach 2.2 eV, it fell short of all 14 measured coefficients, typically by a third."}, "notes": ["BoltzTraP2 interpolated the bands from 334 k-points that symmetry leaves distinct, and misses further points near the edges by about 2 meV.", "Each mass is that of one parabolic band with as many holes and the same conductivity or Seebeck coefficient.", "The values without an axis are for grains of all orientations side by side. In so low a symmetry the axes are the conductivity's principal ones, which are found anew at each doping and temperature.", "While one sign of carrier conducts, the coefficient depends on how the relaxation time changes with energy, and not on its length. The second set of values has scattering in proportion to the density of states, which in doped crystals missed measurements by more, nearly always falling short, and sometimes had the wrong sign.", "Doping only moves the Fermi level in the static crystal's bands, which is crude at 10²¹ per cm³. Phonon drag and polarons are left out, and whether the crystal can be so doped or so heated isn't calculated.", "The remaining notes are on the crystal's structure and ground state.", "A measured crystal that otherwise matches it is reported with a distortion to a lower symmetry, which the calculated one lacks.", "In a wide-gap oxide of Ti, V, Nb, Ta, Mo or W, the gap in r²SCAN is typically 0 to 15% below the measured edge of absorption, by our tests."], "caution": "Some of these results are doubtful; see the notes after them.", "structure": {"cell": {"a": 6.574, "b": 8.697, "c": 7.038, "beta": 113.81}, "sites": [["Ca", "4e", 0, 0.3296, 0.25], ["Ti", "4a", 0, 0, 0], ["Si", "4e", 0, 0.681, 0.25], ["O", "4e", 0, 0.0702, 0.25], ["O", "8f", 0.1013, 0.2125, 0.6169], ["O", "8f", 0.1853, 0.4352, 0.9102]], "relaxed_in": "r²SCAN", "starting_structure": "a calculated one from the Materials Project"}, "values": {"net_doping_per_cm3": [1e+18, 1e+19, 1e+20, 1e+21], "seebeck_coefficient_microvolt_per_K": {"300 K": [733, 535, 338, 154], "600 K": [813, 614, 416, 222], "900 K": [850, 652, 454, 257]}, "seebeck_coefficient_with_scattering_by_density_of_states_microvolt_per_K": {"300 K": [679, 481, 285, 104], "600 K": [765, 567, 369, 178], "900 K": [815, 617, 419, 225]}, "seebeck_coefficient_by_axis_microvolt_per_K": {"best conducting": {"300 K": [725, 526, 330, 146], "600 K": [804, 605, 407, 213], "900 K": [840, 642, 444, 247]}, "second": {"300 K": [742, 544, 347, 161], "600 K": [824, 626, 428, 234], "900 K": [863, 665, 467, 270]}, "third": {"300 K": [754, 555, 358, 172], "600 K": [823, 624, 426, 229], "900 K": [857, 659, 461, 263]}}, "conductivity_over_relaxation_time_1e18_per_ohm_m_s": {"300 K": [0.0089, 0.089, 0.88, 8.2], "600 K": [0.007, 0.07, 0.69, 6.6], "900 K": [0.0056, 0.056, 0.56, 5.4]}, "conductivity_over_relaxation_time_by_axis_1e18_per_ohm_m_s": {"best conducting": {"300 K": [0.016, 0.16, 1.6, 14], "600 K": [0.011, 0.11, 1.1, 11], "900 K": [0.0088, 0.088, 0.88, 8.3]}, "second": {"300 K": [0.0077, 0.077, 0.77, 7.4], "600 K": [0.0066, 0.066, 0.66, 6.3], "900 K": [0.0056, 0.056, 0.56, 5.5]}, "third": {"300 K": [0.0032, 0.032, 0.32, 3.3], "600 K": [0.0029, 0.029, 0.29, 2.8], "900 K": [0.0024, 0.024, 0.24, 2.3]}}, "fermi_level_below_the_valence_band_top_eV": {"300 K": [-0.16, -0.1, -0.04, 0.04], "600 K": [-0.38, -0.26, -0.14, -0.01], "900 K": [-0.61, -0.44, -0.26, -0.07]}, "conductivity_mass_in_electron_masses": {"300 K": [3.2, 3.2, 3.2, 3.4], "600 K": [4.0, 4.0, 4.1, 4.3], "900 K": [5.0, 5.0, 5.0, 5.3]}, "seebeck_mass_in_electron_masses": {"300 K": [6.4, 6.4, 6.4, 6.4], "600 K": [5.9, 5.9, 5.9, 5.8], "900 K": [5.3, 5.3, 5.3, 5.2]}, "highest_power_factor_over_relaxation_time_1e10_W_per_m_K2_s": {"300 K": 20, "600 K": 32, "900 K": 35}, "doping_at_that_power_factor_per_cm3": {"300 K": 1e+21, "600 K": 1e+21, "900 K": 1e+21}, "seebeck_coefficient_at_that_power_factor_microvolt_per_K": {"300 K": 154, "600 K": 222, "900 K": 257}, "gap_of_these_bands_eV": 4.69}, "ground_state": {"method": "r²SCAN", "program": "dft", "energy_above_hull_meV_per_atom": 0, "magnetic_order": "none"}, "notes_on_the_results": {"notes": ["The bands are r²SCAN's, corrected by a fit to HSE06's own levels at 40 k-points. Near the edges the fit misses a point that is left out of it by about 6 meV, on average.", "The bands have a gap of 4.69 eV, against a gap of 3.47 eV in r²SCAN with spin–orbit coupling.", "Within 0.3 eV of their top, the valence bands have maxima at a point near k = (0.39, 0.03, −0.25) (2 valleys), at a point near k = (0, 0.33, 0) (2 valleys, 0.06 eV lower), at a point near k = (0.46, 0.01, −0.42) (2 valleys, 0.07 eV lower), at a point near k = (0.44, 0, −0.05) (2 valleys, 0.16 eV lower) and further off at other points. Here k is in the reciprocal axes of the conventional cell. Valleys with a barrier of under 15 meV between them count as one.", "The highest power factor is sought among the dopings of 10¹⁷ to 10²¹ per cm³ that give the coefficient the carriers' own sign, and leave the Fermi level within 0.5 eV of the gap. At 300, 600 and 900 K it is still rising at one of those limits."]}, "run_times": {"this_property": ["r²SCAN+SOC single point with band energies, 6 runs (16 atoms, 48 k-points): from 11 s (bands at 10 k-points) to 28 s (bands at 88 k-points) on 16 vCPUs (AMD EPYC), summing to 2.2 min.", "Gaussian-process model of a hybrid's correction to the bands, 3 runs: 2 to 3 s each on 4 vCPUs (Intel Xeon), summing to 7 s.", "HSE06+SOC single point with band energies, 2 runs (16 atoms, 3×3×3 k-mesh, light settings): 84 s (bands at 18 k-points) and 86 s (bands at 12 k-points) on 16 vCPUs (AMD EPYC).", "BoltzTraP2, band interpolation and Boltzmann transport (16 atoms, 15 bands, 334 irreducible k-points): 5 s on 4 vCPUs (Intel Xeon).", "BoltzTraP2, band interpolation and search for valleys (16 atoms, 15 bands, 334 irreducible k-points): 2 s on 4 vCPUs (Intel Xeon).", "Together these used 81 vCPU-minutes."]}}